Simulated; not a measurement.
{"formula": "Zr2Fe2RhIrAl2", "space_group": "P-4m2", "property": "Bader charges", "method": {"name": "r²SCAN, with Bader's analysis of the density", "program": "our DFT code", "known_error": "In our tests on over 100 crystals, our DFT code's and VASP's mean charges of an element differed by 0.01 e in the median, and by about 0.3 e at most, in perchlorates, where our DFT code's match a calculation with all the electrons."}, "notes": ["Sites are numbered by element in the order of the structure's list, and are given only where an element's atoms differ by 0.05 e or more.", "A Bader charge is not an oxidation state: in a salt it's usually smaller, and in an alloy it also counts how the atoms share the space.", "Our own script averages the atoms' charges, and gives any maximum of the density on a bond between two like atoms of a non-metal or metalloid to those atoms.", "The values leave out spin–orbit coupling.", "The remaining notes are on the crystal's structure and ground state.", "r²SCAN puts the magnetic metals Cr, Fe and Co too low in energy beside many of their compounds, so one that has been made can seem unstable, most of all where that element is among its competing phases.", "In an intermetallic compound, boride, carbide or silicide of a transition metal, the gap in r²SCAN can be too wide as well as too narrow."], "structure": {"cell": {"a": 4.364, "c": 6.172}, "sites": [["Zr", "2g", 0, 0.5, 0.2472], ["Fe", "1a", 0, 0, 0], ["Fe", "1c", 0.5, 0.5, 0.5], ["Rh", "1b", 0.5, 0.5, 0], ["Ir", "1d", 0, 0, 0.5], ["Al", "2g", 0, 0.5, 0.7482]], "relaxed_in": "r²SCAN", "starting_structure": "a calculated one from the Open Quantum Materials Database"}, "values": {"mean_charges_e": {"Zr": 1.6, "Fe": -0.75, "Rh": -2.16, "Ir": -2.8, "Al": 1.62}, "charges_of_unlike_sites_e": {"Fe1": -0.78, "Fe2": -0.71}, "mean_basin_volumes_Å3": {"Zr": 12.0, "Fe": 15.3, "Rh": 22.6, "Ir": 25.8, "Al": 7.2}}, "ground_state": {"method": "r²SCAN", "program": "our DFT code", "energy_above_hull_meV_per_atom": 127, "magnetic_order": "none"}, "run_times": {"this_property": ["Our DFT code, r²SCAN single point with Bader charges (8 atoms, 360 k-points): 25 s on 4 vCPUs (AMD EPYC)."]}}